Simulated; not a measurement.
{"formula": "CaPd2Ga3", "space_group": "P6/mmm", "property": "relaxed structure and formation energy", "method": {"name": "r²SCAN", "program": "dft", "known_error": "On alloys and other crystals with few anions or none in our tests, it missed measured formation enthalpies by 0.05 eV per atom and volumes by 1.5% on average. Its competing phases and elements may have used any of our builds. Put on one zero, their energies agreed within 0.13 meV per atom in nine of ten, but about one magnetic run in fifty ended in another state."}, "notes": ["A learned potential took the relaxation's first steps, and DFT finished it. No distortion of lower symmetry was looked for, except any that an order of spins or orbitals brings, so the crystal may be unstable against one.", "The hull is built from a list of measured and predicted phases of these elements, in the same method. Most of those were relaxed by a learned potential and then loosely by DFT, which in a few left the potential's cell as it was.", "In our tests the cohesive energies of 22 transition metals missed by 0.4 eV per atom on average, and a compound carries its elements' errors in proportion.", "The states at the Fermi level are averaged over about 0.1 eV.", "A label such as Ca1 counts that element's sites, in the structure's order.", "The formation energy is relative to fcc Ca, fcc Pd (ferromagnetic in r²SCAN, unlike the real metal; the moments lower that metal by about 10 meV per Pd atom) and α-Ga."], "caution": "Some of these results are doubtful; see the notes after them.", "values": {"formation_energy_eV_per_atom": -0.693, "energy_above_hull_meV_per_atom": 16, "cohesive_energy_eV_per_atom": 3.83, "band_gap_eV": 0.0, "states_at_fermi_level_per_eV_per_atom": 0.34, "unenhanced_sommerfeld_coefficient_mJ_per_K2_per_mol_of_atoms": 0.81, "density_g_per_cm3": 7.17, "volume_Å3_per_atom": 17.83, "magnetic_order": "none", "dimensions_of_bonding": 3, "is_polar": false, "nearest_neighbours_Å": {"Pd–Ga": 2.57, "Ca–Pd": 2.97}, "neighbours": {"Ca1": "6 Pd at 2.97 Å and 12 Ga at 3.52 Å", "Ca2": "6 Pd at 3.22 Å and 12 Ga (6 at 3.28 and 6 at 3.43 Å)", "Pd": "6 Ga (2 at 2.57 and 4 at 2.60 Å), 2 Pd at 2.97 Å and 3 Ca (1 at 2.97 and 2 at 3.22 Å)", "Ga1": "4 Pd at 2.57 Å, 4 Ga at 2.83 Å and 4 Ca at 3.43 Å", "Ga2": "4 Pd at 2.60 Å, 4 Ga (2 at 2.81 and 2 at 2.83 Å) and 4 Ca (2 at 3.28 and 2 at 3.52 Å)"}, "lowest_mixture_of_other_formulas": [{"formula": "CaPdGa3", "space_group": "Cmcm", "share_of_atoms": 0.556, "formation_energy_eV_per_atom": -0.653, "structure_is_by_analogy": true}, {"formula": "CaPd3Ga2", "space_group": "Imma", "share_of_atoms": 0.333, "formation_energy_eV_per_atom": -0.818, "structure_is_from": "our own calculations"}, {"formula": "PdGa", "space_group": "P2_13", "share_of_atoms": 0.111, "formation_energy_eV_per_atom": -0.656, "structure_is_from": "the Materials Project"}], "energy_above_that_mixture_meV_per_atom": 16}, "structure": {"cell": {"a": 9.341, "c": 4.247}, "sites": [["Ca", "1a", 0, 0, 0], ["Ca", "2d", "1/3", "2/3", 0.5], ["Pd", "6l", 0.1839, 0.3678, 0], ["Ga", "3f", 0.5, 0, 0], ["Ga", "6k", 0.3006, 0, 0.5]], "relaxed_in": "r²SCAN", "before_relaxation": {"source": "a guess, made by putting other elements into another crystal's structure, and relaxing or resizing it with learned potentials", "space_group": "P6/mmm", "cell": {"a": 9.387, "c": 4.223}, "sites": [["Ca", "1a", 0, 0, 0], ["Ca", "2d", "1/3", "2/3", 0.5], ["Pd", "6l", 0.1849, 0.3698, 0], ["Ga", "3f", 0.5, 0, 0], ["Ga", "6k", 0.298, 0, 0.5]]}}, "notes_on_the_results": {"notes": ["Learned potentials relaxed some other structures of this formula and put them higher, and DFT didn't calculate them, so one may still be lower. The nearest is in space group Cmcm, and is estimated to lie about 30 meV per atom higher.", "The relaxed crystal is itself among the listed phases, one built by analogy with a form of CaPd₂Al₃.", "No lower state came from starting with parallel spins."]}, "run_times": {"relaxation_and_ground_state": ["The learned potential PET-MAD, first guess at the structure, which DFT may not use (18 atoms): 10 s on 4 vCPUs (AMD EPYC).", "r²SCAN single point, 5 runs (18 atoms): from 19 s (144 k-points, light settings) to 46 s (324 k-points) on 4 vCPUs (Intel Xeon), summing to 2.7 min.", "r²SCAN relaxation, 2 runs (18 atoms): 15 s (144 k-points, 5 steps) and 22 s (324 k-points, 4 steps) on 16 vCPUs (Intel Xeon).", "r²SCAN single point with band energies (18 atoms, 225 k-points, bands at 92 k-points): 36 s on 16 vCPUs (Intel Xeon).", "Together these used 31 vCPU-minutes."]}}